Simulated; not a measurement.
{"material": "amorphous Ge₁₇Se₈₃", "family": "selector and phase-change alloys", "design": {"base": "Se", "second": "Ge", "second_percent": 17, "third": null, "third_percent": 0, "fourth": null, "fourth_percent": 0}, "nominal_atomic_percent": {"Ge": 17.0, "Se": 83.0}, "method": "One cell of this glass, which learned potentials quenched from the melt and DFT then relaxed. One cell's values scatter about the glass's. The melts were cooled under a load, which was chosen to bring six trial glasses near their measured densities. So fast a quench leaves more disorder than a real glass has, and the composition may really crystallise or unmix. VASP then calculated the cells in r²SCAN+rVV10 at one k-point, without spin. A cell counts as relaxed if no force is over 0.15 eV/Å. A learned potential proposes how the ions follow a strain or a field, and directions in which it slides are pinned. That can leave one cell's modulus a fifth too high. The moduli are Voigt's averages, an upper bound. Neighbours are counted within 0.4 Å of the sum of their covalent radii but not across four-membered rings, and their means are over the atoms. The mean bond length averages each kind of bond's median. The formation energy is from the elements' crystals and molecules, whose runs had their own cutoff and k-meshes, with no correction. The electrons' responses are plain r²SCAN's. The spectrum is of independent electrons on a finer mesh, with the empty bands raised by HSE06's shift. Tauc's line is fitted where α is 100,000 to 400,000 per cm. The index is at 1550 nm, from that spectrum alone. The index leaves out the defects' absorption, below the Tauc gap or under 0.25 eV in r²SCAN. A nearly gapless cell's index can be a fifth from the others'.", "check_against_measurements": {"summary": "Against measurements on chalcogenide films and glasses, this method's mean error, and its root-mean-square error in a change, were: density 3% low and 4% (32 cases, and 1 with no value); Young's modulus 14% low and 20% (32 cases); index 7% high and 11% (18 cases); dielectric constant κ 4% high and 24% (8 cases, and 2 with no value); Tauc gap 22% low and 29% (27 cases). Over amorphous materials of all sorts, they were 1% high and 2% for 50 bond lengths, and 1% high and 13% for 53 coordination numbers. Between like materials the Tauc gap did no better than predicting no change. There were too few cases to judge dielectric constant κ. No formation energy or thermal conductivity was compared.", "properties": {"density": {"bar": "met", "least_change_taken_as_resolved": "10%"}, "Young's modulus": {"bar": "missed, with an error in a change of 20%, against a bar of 13% and 44% for predicting no change", "least_change_taken_as_resolved": "22%"}, "refractive index": {"bar": "missed, with an error in a change of 11%, against a bar of 3.5% and 22% for predicting no change", "least_change_taken_as_resolved": "13%"}, "mean bond length": {"bar": "missed, with an error in a change of 2.7% among films, against a bar of 2% and 22% for predicting no change", "least_change_taken_as_resolved": "4%"}, "mean coordination number": {"bar": "missed, with an error in a change of 13% (15% among films), against a bar of 10% and 69% for predicting no change", "least_change_taken_as_resolved": "17%"}}, "failed": {"Tauc gap, between like materials": "an error in a change of 29%, against a bar of 9% and 24% for predicting no change"}}, "atoms_in_the_cell": {"Ge": 17, "Se": 83}, "density_g_per_cm3": 4.083, "youngs_modulus_gpa": 10.568, "mean_coordination": 2.34, "mean_bond_length_angstrom": 2.37, "formation_energy_ev_per_atom": -0.072, "static_dielectric_constant": 6.941, "refractive_index": 2.412, "tauc_gap_ev": 1.895, "bulk_modulus_gpa": 8.753, "shear_modulus_gpa": 4.068, "electronic_dielectric_constant": 5.751, "hse06_gap_between_levels_at_gamma_ev": 1.878, "failures": [], "structure_from_the_learned_potential": {"cubic_cell_side_angstrom": 14.687, "positions_angstrom": {"Ge": [[14.409, 3.541, 8.366], [9.578, 5.326, 2.294], [4.611, 5.41, 6.46], [4.246, 9.922, 10.891], [11.801, 13.356, 6.951], [13.493, 4.802, 5.401], [9.697, 5.061, 13.481], [9.892, 8.119, 10.388], [2.39, 5.866, 8.388], [14.23, 13.902, 4.282], [10.251, 2.232, 0.729], [7.662, 8.216, 2.427], [14.284, 6.903, 3.325], [0.146, 8.843, 0.521], [11.102, 10.778, 8.434], [11.18, 14.141, 2.611], [12.305, 2.842, 12.481]], "Se": [[0.486, 3.323, 6.143], [5.516, 12.4, 8.715], [9.725, 8.572, 3.58], [7.365, 5.991, 1.63], [1.888, 12.191, 9.218], [10.994, 11.288, 6.123], [7.859, 9.753, 0.635], [5.06, 2.633, 0.648], [11.483, 10.777, 12.348], [2.514, 12.047, 3.973], [5.624, 0.111, 12.655], [12.117, 12.119, 1.831], [0.489, 2.017, 10.033], [1.904, 6.835, 2.684], [2.31, 8.545, 10.742], [7.864, 6.445, 12.863], [1.241, 0.936, 13.548], [6.438, 12.033, 5.146], [4.388, 1.55, 11.291], [14.455, 6.933, 13.856], [14.056, 13.97, 6.636], [11.497, 0.791, 11.588], [12.622, 14.024, 13.053], [1.524, 10.824, 7.339], [6.536, 6.403, 7.421], [9.792, 3.053, 2.913], [9.983, 6.378, 4.373], [6.249, 12.184, 2.86], [8.162, 6.492, 10.526], [3.634, 6.668, 10.22], [3.415, 11.81, 12.112], [10.953, 6.095, 0.536], [1.89, 14.326, 4.018], [11.605, 7.277, 8.944], [0.063, 10.942, 14.123], [11.721, 12.905, 9.272], [8.402, 11.52, 2.077], [12.858, 9.261, 9.025], [2.833, 14.212, 0.028], [13.011, 0.886, 3.132], [4.692, 0.924, 5.713], [5.319, 4.391, 4.415], [5.793, 8.793, 12.279], [1.889, 6.221, 13.144], [3.589, 1.005, 1.65], [6.798, 9.661, 5.611], [3.403, 11.31, 6.006], [10.475, 0.486, 6.146], [3.761, 4.508, 1.162], [8.563, 3.057, 14.021], [3.756, 2.718, 4.301], [2.177, 14.455, 8.509], [0.154, 14.03, 12.26], [4.308, 8.924, 14.109], [9.851, 14.602, 0.694], [11.073, 4.671, 11.605], [2.872, 7.01, 6.361], [9.019, 9.961, 9.186], [6.916, 1.349, 5.949], [3.643, 3.889, 8.032], [13.101, 8.566, 2.142], [5.339, 10.024, 8.774], [13.562, 4.656, 3.047], [4.389, 11.257, 14.216], [13.771, 10.355, 12.062], [7.374, 2.658, 7.906], [10.439, 8.706, 12.649], [7.735, 13.092, 8.805], [4.298, 0.618, 9.118], [14.561, 3.385, 11.861], [13.737, 11.703, 3.489], [0.101, 5.805, 9.011], [7.877, 0.32, 11.981], [8.098, 4.686, 7.004], [13.895, 7.143, 5.637], [2.147, 8.997, 1.814], [8.282, 12.895, 11.094], [2.048, 4.178, 14.259], [12.499, 2.738, 0.141], [5.754, 8.564, 3.889], [11.431, 4.417, 6.578], [12.107, 2.95, 8.301], [9.495, 14.131, 4.315]]}}, "structure_relaxed_by_dft": {"cubic_cell_side_angstrom": 14.687, "positions_angstrom": {"Ge": [[14.386, 3.576, 8.391], [9.591, 5.339, 2.318], [4.695, 5.338, 6.403], [4.248, 9.94, 10.803], [11.785, 13.364, 7.017], [13.587, 4.786, 5.38], [9.578, 5.031, 13.521], [9.902, 8.167, 10.583], [2.424, 5.862, 8.29], [14.232, 13.895, 4.319], [10.227, 2.234, 0.797], [7.571, 8.205, 2.429], [14.344, 6.888, 3.266], [0.184, 8.879, 0.47], [11.106, 10.774, 8.496], [11.179, 14.126, 2.654], [12.212, 2.885, 12.49]], "Se": [[0.515, 3.26, 6.189], [5.494, 12.429, 8.645], [9.691, 8.662, 3.432], [7.333, 5.933, 1.719], [1.857, 12.086, 9.197], [10.889, 11.326, 6.19], [7.683, 9.683, 0.558], [4.994, 2.599, 0.649], [11.431, 10.878, 12.436], [2.549, 12.068, 3.914], [5.699, 0.046, 12.802], [12.174, 12.149, 1.83], [0.458, 2.142, 10.14], [1.957, 6.837, 2.59], [2.295, 8.582, 10.643], [7.758, 6.44, 12.94], [1.263, 0.913, 13.291], [6.513, 12.084, 5.033], [4.484, 1.474, 11.407], [14.541, 6.998, 13.743], [14.057, 13.905, 6.677], [11.46, 0.823, 11.58], [12.543, 14.085, 13.106], [1.505, 10.856, 7.222], [6.637, 6.329, 7.363], [9.829, 3.072, 2.992], [10.075, 6.522, 4.311], [6.301, 12.21, 2.744], [8.136, 6.556, 10.617], [3.678, 6.746, 10.081], [3.447, 11.85, 12.0], [10.925, 6.064, 0.508], [1.894, 14.33, 4.064], [11.687, 7.274, 9.272], [0.088, 10.998, 14.105], [11.754, 12.891, 9.35], [8.394, 11.521, 1.8], [12.889, 9.283, 9.068], [2.805, 14.244, 14.554], [12.977, 0.891, 3.21], [4.747, 0.803, 5.907], [5.37, 4.175, 4.415], [5.773, 8.802, 12.21], [1.951, 6.222, 13.039], [3.535, 0.939, 1.587], [6.872, 9.751, 5.551], [3.428, 11.304, 5.931], [10.513, 0.515, 6.15], [3.679, 4.449, 1.196], [8.477, 3.031, 14.136], [3.775, 2.528, 4.424], [2.077, 14.427, 8.746], [0.036, 13.916, 12.235], [4.256, 8.966, 14.021], [9.832, 14.595, 0.745], [10.863, 4.63, 11.59], [2.95, 6.943, 6.232], [9.039, 9.935, 9.269], [6.983, 1.272, 6.011], [3.694, 3.872, 8.017], [13.114, 8.512, 2.071], [5.332, 10.053, 8.667], [13.667, 4.621, 3.013], [4.354, 11.292, 14.147], [13.711, 10.397, 12.087], [7.484, 2.627, 7.905], [10.366, 8.814, 12.831], [7.721, 13.102, 8.829], [4.242, 0.577, 9.248], [14.412, 3.606, 11.832], [13.668, 11.694, 3.584], [0.133, 5.855, 8.954], [7.943, 0.19, 12.087], [8.182, 4.61, 6.865], [14.025, 7.125, 5.601], [2.164, 9.029, 1.792], [8.279, 12.786, 11.1], [2.023, 4.192, 14.192], [12.46, 2.754, 0.147], [5.7, 8.6, 3.952], [11.509, 4.598, 6.583], [12.064, 3.061, 8.28], [9.53, 14.046, 4.394]]}}, "run_times": ["melt and quench on a learned NEP in LAMMPS, and an anneal on PET-MAD-S 1.6, 6 runs (100 atoms): 714 to 1,225 s each on 4 vCPUs (AMD EPYC, Intel Xeon).", "r²SCAN+rVV10 relaxation in VASP, 6 runs (100 atoms): 388 to 1,290 s each on 16 vCPUs (AMD EPYC, Intel Xeon).", "r²SCAN response to a field in VASP, 4 runs (100 atoms): 1,010 to 2,191 s each on 16 vCPUs (AMD EPYC, Intel Xeon).", "r²SCAN+rVV10 force constants in VASP, 4 runs (100 atoms): 502 to 687 s each on 16 vCPUs (AMD EPYC, Intel Xeon).", "r²SCAN+rVV10 elastic constants in VASP, 6 runs (100 atoms): 728 to 1,919 s each on 16 vCPUs (AMD EPYC, Intel Xeon).", "HSE06 levels in VASP, 4 runs (100 atoms): 165 to 263 s each on 16 vCPUs (AMD EPYC, Intel Xeon).", "r²SCAN optical spectrum in VASP, 4 runs (100 atoms): 446 to 645 s each on 16 vCPUs (AMD EPYC, Intel Xeon)."]}